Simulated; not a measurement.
{"formula": "Ti2Mn3Ga", "space_group": "P6_3/mmc", "property": "optical response and colour of a metal", "method": {"name": "r²SCAN", "program": "dft", "known_error": "In our tests on 21 metals, its reflectance near 633 nm missed the measured one by 4 percentage points in the median, but by 19 to 28 in copper, TiN and AuAl₂, and in an earlier test by 38 in VN."}, "notes": ["The spectrum is that of independent particles, without local fields or spin–orbit coupling. The free electrons' damping isn't calculated, but taken as 0.1 eV. The transitions between bands are smeared by 0.1 eV, and their lifetimes, which would smooth peaks and dips, are left out.", "A reflectance is a flat surface's at normal incidence, and the colour is that of its mirror reflection in daylight. They and ε are means over polarisations. The film is free-standing and has that mean ε, and the sunlight is AM1.5G. The sphere is far smaller than the wavelength, and a value for a range is a mean over photon energy.", "These are the figures of the magnetic order that is given, and can change much with that order. The plasma energy and colour can be far off if the moments are false. Its magnetic order, with its orbitals, has less symmetry than the structure, and so adds to any difference between polarisations. Domains, or warmth, would average that part out.", "The lowest plasmon is taken as the first energy at which ε₁ rises through zero with an ε₂ under 2, or under 5 if that zero is sharp. The strongest peak of energy loss can lie far higher. Over 8 eV ε₁ often grazes zero, so the plasmon can be many eV wide, and another zero could have counted. Its energy hasn't been tested against measurement.", "The remaining notes are on the crystal's structure and ground state.", "A non-collinear magnetic order, of which none was calculated, may be lower.", "r²SCAN can give a metal moments that are too large, or that the real one lacks, and can choose the wrong order."], "caution": "The crystal's structure or ground state is in some doubt; see the notes after the results.", "structure": {"cell": {"a": 5.008, "c": 8.066}, "sites": [["Ti", "4f", "1/3", "2/3", 0.0685], ["Mn", "6h", 0.8273, 0.6546, 0.25], ["Ga", "2a", 0, 0, 0]], "relaxed_in": "r²SCAN", "starting_structure": "a guess, made by putting other elements into a known structure and scaling its cell"}, "values": {"unscreened_plasma_energy_of_free_electrons_eV": 1.79, "polarisation_of_plasmon_and_onset": "across c", "lowest_plasmon_eV": 17.74, "interband_onset_eV": null, "reflectance_percent": {"450 nm": 52, "550 nm": 55, "633 nm": 58, "650 nm": 58}, "permittivity_at_633_nm": {"ε1": -0.03, "ε2": 26}, "interband_ε2": {"0.5 eV": 61, "0.75 eV": 50, "1 eV": 39, "1.25 eV": 33, "1.5 eV": 32, "2 eV": 25, "3 eV": 17, "5 eV": 7.6}, "plasmonic_quality_−ε1/ε2_at_633_nm": 0.0, "colour_CIELAB": {"L*": 79, "a*": 0, "b*": 3, "C*": 3}, "sunlight_absorbed_by_an_opaque_piece_percent": 42, "daylight_through_a_10_nm_film_percent": 20, "width_of_hyperbolic_range_eV": null, "absorption_of_a_small_sphere_in_water_um2_per_um3": {"400 to 700 nm": 13, "700 to 1350 nm": 4.0}, "mean_interband_ε2_from_800_to_2500_nm": 42}, "ground_state": {"method": "r²SCAN", "program": "dft", "energy_above_hull_meV_per_atom": 31, "magnetic_order": "antiferromagnetic", "kind_of_order_is_decided_in_this_method": false}, "notes_on_the_results": {"notes": ["The free electrons' plasma energy is 1.79 eV (1.9 across c and 1.6 along c). The plasmon is given for light polarised across c, where the crystal conducts best. That polarisation's ε₁ first rises through zero at 0.16 eV, but with an ε₂ of 164 that is too damped to count as a plasmon. The lowest zero that is sharp, or has little loss, is the plasmon at 17.74 eV.", "For light polarised across c, the ε₂ of the transitions between bands is already over 1 at 0.3 eV, the lowest energy that is looked at, so no onset is given. A clear window, in which it stays under 1 just above the plasmon, is looked for only where the plasmon lies under 5 eV.", "At 633 nm, by axis, ε is −0.12 + 26i across c and 0.14 + 25i along c. Depending on the polarisation, the reflectance runs from 54 to 63%, a contrast of 9 points.", "The absorption of a small sphere of it in water has no strong, clear peak between 0.5 and 5 eV, but rises to 69 μm² per μm³ by 5 eV. The sphere's plasmon needs ε₁ near −3.5 and a small ε₂.", "From 1.80 eV to 2.87 eV, ε₁ is negative for one polarisation and positive for another, and that is the widest of several such stretches. But to count as hyperbolic it has to be larger in size than ε₂ in both, and no such range is 0.05 eV wide. Within that stretch it comes nearest at 1.96 eV, where ε is −0.13 + 26i across c and 0.13 + 25i along c.", "The order of its spins splits polarisations that the structure makes alike, so its contrast between polarisations and any hyperbolic range may owe something to that order, and aren't given as values.", "The remaining notes are on the crystal's structure and ground state.", "The magnetic order is undecided, since the lowest states are too close to rank with confidence.", "In its magnetic order, a distortion strains the crystal by up to 2.7% and shifts atoms by up to 0.04 Å, which is averaged out in the structure that is given."]}, "run_times": {"this_property": ["r²SCAN single point with independent-particle optics (12 atoms, 480 k-points, 240-point k-mesh for the optics, 187 bands, k·p interpolation between the k-points, spin-polarised): 2.7 min on 16 vCPUs (Intel Xeon)."]}}